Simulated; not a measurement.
{"formula": "Ca2Sc2Bi2As", "space_group": "I4/mmm", "property": "electric field gradients and quadrupole couplings", "method": {"name": "r²SCAN+rVV10", "program": "dft", "known_error": "In our tests on 74 crystals, 83 quadrupole couplings of various elements lay typically 10% from the measured ones, and within 25% four times in five, though small ones can be far off."}, "notes": ["The gradients are for atoms at rest. Vzz is the tensor's principal value of largest size. A coupling is the size of eQVzz/h, for the isotope's tabulated quadrupole moment Q (Stone, IAEA, INDC(NDS)-0833, 2021, and for Bi arXiv:2503.19488). The gradients are calculated with harder PAW data than usual, which can change the gradients at elements other than Bi by about a tenth.", "Spin–orbit coupling is left out, which can move the gradients at and beside Bi. In our tests it moved some heavy elements' by next to nothing, and Bi's in Bi₂Se₃ by over half."], "caution": "Some of these results are doubtful; see the notes after them.", "structure": {"cell": {"a": 4.998, "c": 16.322}, "sites": [["Ca", "4e", 0, 0, 0.1741], ["Sc", "4c", 0, 0.5, 0], ["Bi", "4e", 0, 0, 0.3701], ["As", "2a", 0, 0, 0]], "relaxed_in": "r²SCAN+rVV10", "starting_structure": "a calculated one from the Alexandria database"}, "values": {"sites": {"Ca": {"Vzz_1e21_V_per_m2": -3.81, "asymmetry": 0.0, "isotope": "43Ca", "quadrupole_coupling_size_MHz": 3.76, "highest_NQR_line_MHz": 0.805}, "Sc": {"Vzz_1e21_V_per_m2": -8.87, "asymmetry": 0.29, "isotope": "45Sc", "quadrupole_coupling_size_MHz": 47.2, "highest_NQR_line_MHz": 10.0}, "Bi": {"Vzz_1e21_V_per_m2": -17.1, "asymmetry": 0.0, "Vzz_axis": "along c (towards a neighbouring Ca)", "isotope": "209Bi", "quadrupole_coupling_size_MHz": 175, "highest_NQR_line_MHz": 29.1}, "As": {"Vzz_1e21_V_per_m2": 7.78, "asymmetry": 0.0, "isotope": "75As", "quadrupole_coupling_size_MHz": 58.5, "highest_NQR_line_MHz": 29.3}}}, "ground_state": {"method": "r²SCAN+rVV10", "program": "dft", "energy_above_hull_meV_per_atom": 120, "magnetic_order": "none"}, "notes_on_the_results": {"notes": ["By Löwdin's projections, Bi's p orbital along the axis of Vzz holds 1.42 electrons, and the two across it 1.38 each on average. These counts move charge from anions to cations, so they compare only between sites with like neighbours, and to about 0.03 electron. In our tests an imbalance of under 0.2 electron followed the gradient poorly.", "At Ca, Sc and As, a coarser mesh of k-points may change the gradient by up to a quarter, or by 0.04 × 10²¹ V/m² where it is small."]}, "run_times": {"this_property": ["r²SCAN+rVV10 single point with electric field gradients, 2 runs (7 atoms, 800 eV cutoff): 27 s (972 k-points) and 56 s (1,944 k-points) on 16 vCPUs (Intel Xeon).", "r²SCAN+rVV10 single point (7 atoms, 400 k-points): 38 s on 4 vCPUs (Intel Xeon).", "Together these used 25 vCPU-minutes."]}}